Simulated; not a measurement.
{"formula": "ScFe4Ge6", "space_group": "Fmm2", "property": "magnetic ground state among collinear orders", "method": {"name": "r²SCAN", "program": "dft", "known_error": "On metals of V to Ni other than oxides and halides in our tests, it told rightly whether a magnet has a net moment or is an antiferromagnet in 82 of 96, made strong magnets' net moments 14% too large on average, and gave moments to 13 of 22 that have no magnetic order. Its competing phases and elements may have used any of our builds. Put on one zero, their energies agreed within 0.13 meV per atom in nine of ten, but about one magnetic run in fifty ended in another state."}, "notes": ["The moments are spins alone, and a site's is that within a sphere whose radius is about 0.4 of its atom's shortest bond.", "A label such as Fe1 counts that element's sites, in the structure's order.", "r²SCAN puts the magnetic metals Cr, Fe and Co too low in energy beside many of their compounds, so one that has been made can seem unstable, most of all where that element is among its competing phases.", "Plain r²SCAN's moments in the antiferromagnetic metals that we tested were about right where the measured ones are large, but 1 to 2 μB too high where those are about 2 μB or less. Plain r²SCAN also gives moments, small or large, to many metals that have no magnetic order."], "caution": "Some of these results are doubtful; see the notes after them.", "structure": {"cell": {"a": 8.651, "b": 8.685, "c": 8.725}, "sites": [["Sc", "4a", 0, 0, 0], ["Fe", "8c", 0, 0.1653, 0.3967], ["Fe", "8d", 0.1662, 0, 0.5632], ["Ge", "8b", 0.25, 0.25, 0.4809], ["Ge", "8c", 0, 0.1753, 0.6907], ["Ge", "8d", 0.1864, 0, 0.2787]], "relaxed_in": "r²SCAN", "starting_structure": "a calculated one from the Alexandria database"}, "values": {"magnetic_order": "antiferromagnetic", "kind_of_order_is_decided_in_this_method": true, "net_moment_μB_per_formula_unit": 0.0, "site_moments_μB": {"Fe1": [1.24, -1.24], "Fe2": [1.06, -1.06], "Ge2": [0.05, -0.05]}, "list_of_orders": [{"order": "the ground state's order (spins opposed in none of the Fe–Fe pairs at 2.49 Å, 2/3 at 4.33 Å, all at 4.55 Å and half at 4.58 Å)", "energy_meV_per_magnetic_atom": -27}, {"order": "spins opposed in half of the Fe–Fe pairs at 2.49 Å, half at 4.33 Å, all at 4.55 Å and all at 4.58 Å", "energy_meV_per_magnetic_atom": -21}, {"order": "spins opposed in half of the Fe–Fe pairs at 2.49 Å, half at 4.33 Å, none at 4.55 Å and half at 4.58 Å", "energy_meV_per_magnetic_atom": -11.4}, {"order": "spins opposed in half of the Fe–Fe pairs at 2.49 Å, half at 4.33 Å, half at 4.55 Å and half at 4.58 Å", "energy_meV_per_magnetic_atom": -9.1}, {"order": "parallel spins (0.4 μB on Fe)", "energy_meV_per_magnetic_atom": 0}, {"order": "spins opposed in all of the Fe–Fe pairs at 2.49 Å, all at 4.33 Å, none at 4.55 Å and none at 4.58 Å (0.9 μB on Fe)", "energy_meV_per_magnetic_atom": 18.6}]}, "ground_state": {"method": "r²SCAN", "program": "dft", "energy_above_hull_meV_per_atom": 141}, "notes_on_the_results": {"notes": ["By their coarse meshes of k-points, the list's energies can be several meV off.", "The crystal's relaxation began in space group I-42m with 11 atoms in the primitive cell, and didn't keep that symmetry.", "Spins are parallel out to 2.88 Å, and opposed in 2/3 of the Fe1–Fe2 pairs at 4.35 Å and in all of the Fe1–Fe1 pairs at 4.57 Å. The spins form (011) layers 1.0 to 2.0 Å apart, two up and two down. In the usual tetragonal axes of the undistorted crystal, they are (112) layers.", "This is the lowest state found from 17 collinear starts. The list's distances and energies, per Fe, are from rougher runs with fewer k-points, on the structure relaxed from parallel spins. With the two compared states relaxed and with the full k-points, this state lies 36 meV per Fe below parallel spins. The list leaves out further states, from +0.3 up."]}}